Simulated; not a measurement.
{"formula": "Pm4N2S3", "space_group": "C2/m", "property": "effective masses", "method": {"name": "r²SCAN without spin–orbit coupling or phonons, as the bare bands' conductivity masses, averaged over each edge's carriers at 300 K", "program": "Our DFT code and BoltzTraP2 26.3.1", "known_error": "We have no test with 4f electrons in the core, and in our tests against HSE06 with spin–orbit coupling, r²SCAN's mean masses were 8% off for the electrons of 12 semiconductors and 13% off for the holes of nine, which were mostly too light."}, "notes": ["A carrier's mass is the harmonic mean over directions.", "The distance to the next band is the least at one k-point, among the states within 0.1 eV of the edge.", "Real 4f levels, which are left out, can lie within the gap, and then take the place of a band edge.", "Coordinates of k are in the reciprocal axes of the conventional cell.", "The remaining notes are on the crystal's structure and ground state.", "Pm is calculated as trivalent, with its 4f electrons held in the core, so their moment and levels are left out. Its PAW file is pslibrary's, regenerated with an added f projector that was set by agreement with VASP.", "The gap in r²SCAN is typically 20 to 30% too narrow, by our tests."], "caution": "The crystal's structure or ground state is in some doubt; see the notes after the results.", "values": {"electron_mass_mₑ": 1.1, "electron_masses_by_direction_mₑ": {"along b": 0.46, "at 8° from a": 2.1, "at 8° from the normal to the ab plane": 6.4}, "electron_density_of_states_mass_mₑ": 2.0, "effective_density_of_conduction_states_at_300_K_per_cm3": 7.2e+19, "conduction_bottom_at": "zone-boundary point k = (1, 0, 0)", "distance_to_the_next_conduction_band_eV": 1.07, "hole_mass_mₑ": 0.87, "hole_masses_by_direction_mₑ": {"at 10° from the normal to the ab plane": 0.4, "along b": 1.3, "at 10° from a": 4.5}, "hole_density_of_states_mass_mₑ": 1.2, "effective_density_of_valence_states_at_300_K_per_cm3": 3.4e+19, "valence_top_at": "zone-boundary point k = (1, 0, −0.5)", "distance_to_the_next_valence_band_eV": 0.68}, "structure": {"cell": {"a": 13.352, "b": 3.959, "c": 10.225, "beta": 128.94}, "sites": [["Pm", "4i", 0.2447, 0, 0.3531], ["Pm", "4i", 0.4366, 0, 0.1436], ["N", "4i", 0.3539, 0, 0.6399], ["S", "2a", 0, 0, 0], ["S", "4i", 0.1692, 0, 0.7808]], "relaxed_in": "r²SCAN", "starting_structure": "a calculated one from the Alexandria database"}, "ground_state": {"method": "r²SCAN", "program": "our DFT code", "energy_above_hull_meV_per_atom": 0, "magnetic_order_without_4f_moments": "none"}, "notes_on_the_results": {"notes": ["The remaining notes are on the crystal's structure and ground state.", "Learned potentials relaxed some other structures of this formula and put them higher, and DFT didn't calculate them, so one may still be lower."]}, "run_times": {"this_property": ["Our DFT code, r²SCAN single point with band energies (9 atoms, 48 k-points, bands at 88 k-points): 18 s on 4 vCPUs (Intel Xeon).", "Our DFT code, r²SCAN single point with band energies, 4 runs (9 atoms, 48 k-points): from 6 s to 12 s (both of those: bands at 320 k-points) on 16 vCPUs (Intel Xeon), summing to 33 s.", "BoltzTraP2, band interpolation and Boltzmann transport (9 atoms, 3 bands, 587 irreducible k-points): 5 s on 4 vCPUs (AMD EPYC).", "Together these used 10 vCPU-minutes."]}}